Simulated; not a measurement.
{"material": "amorphous Hf₈₉Al₁₁ oxynitride with 43% N", "nominal_atomic_percent": {"Al": 4.23, "Hf": 34.22, "N": 26.47, "O": 35.08}, "how_its_cells_were_made": "The learned potential PET-MAD-S 1.6 cooled 6 melts of about 99 atoms (starting temperature 4300 to 4500 K) at 95 to 290 K/ps, with its pressure corrected to DFT's, to 45% of their starting temperature, and then to 300 K in a few ps. VASP, in r²SCAN+rVV10 without spin, then relaxed each glass's atoms and volume at 0 K. Springs kept the hot anions from pairing. So fast a quench leaves more disorder than a real glass has, and the composition may really crystallise or unmix.", "cell": "Number 1 of 6. One cell's values scatter about the glass's.", "atoms_in_the_cell": {"Al": 4, "Hf": 34, "N": 26, "O": 35}, "structure": {"method": "A learned potential's quench, last relaxed in r²SCAN+rVV10 by our DFT code.", "cubic_cell_side_angstrom": 10.706, "positions_angstrom": {"Al": [[9.95, 2.79, 6.76], [10.14, 1.63, 0.86], [8.66, 2.47, 9.59], [10.07, 9.09, 8.12]], "Hf": [[4.85, 6.06, 6.08], [10.25, 5.65, 6.96], [5.59, 2.12, 0.57], [0.01, 7.01, 2.5], [2.52, 4.85, 1.26], [3.57, 7.59, 3.03], [0.03, 2.31, 3.86], [3.19, 5.81, 8.85], [7.87, 0.81, 6.64], [7.19, 7.48, 2.88], [1.98, 7.42, 6.47], [7.93, 5.03, 4.83], [2.37, 10.57, 7.94], [2.99, 10.67, 5.03], [1.76, 8.43, 10.59], [8.91, 7.28, 10.64], [1.93, 4.97, 4.36], [5.22, 8.97, 8.44], [4.38, 9.81, 0.76], [5.54, 6.69, 0.24], [5.66, 3.64, 8.4], [4.71, 2.56, 5.67], [7.48, 6.63, 7.73], [0.31, 4.99, 9.8], [7.7, 1.84, 3.25], [0.67, 10.14, 2.34], [6.04, 9.45, 5.37], [7.73, 10.2, 0.12], [3.13, 2.12, 2.88], [9.41, 8.37, 5.28], [5.36, 4.47, 3.05], [8.66, 4.67, 1.7], [2.54, 1.79, 10.33], [2.04, 3.17, 7.4]], "N": [[3.93, 4.18, 7.24], [1.92, 6.39, 10.41], [9.7, 1.0, 2.54], [3.92, 1.02, 1.28], [8.56, 6.69, 6.03], [5.89, 10.28, 10.08], [7.62, 8.8, 4.36], [9.01, 3.52, 3.43], [1.86, 6.24, 2.71], [1.5, 3.5, 2.75], [1.67, 0.76, 3.68], [6.05, 6.12, 4.12], [3.82, 3.89, 4.26], [8.87, 6.26, 3.27], [9.28, 6.12, 8.86], [1.56, 1.56, 8.58], [1.96, 3.77, 10.27], [3.0, 1.56, 6.36], [0.0, 8.47, 0.94], [1.5, 5.62, 7.72], [3.16, 6.64, 4.96], [2.59, 9.03, 1.81], [7.32, 6.07, 1.0], [6.49, 5.06, 7.1], [10.15, 5.79, 0.85], [3.72, 7.31, 7.62]], "O": [[0.95, 9.3, 8.84], [9.31, 9.9, 6.71], [6.5, 3.34, 4.46], [4.95, 5.15, 9.81], [3.11, 10.26, 9.81], [6.95, 0.82, 1.59], [9.57, 1.6, 5.49], [10.64, 7.8, 7.02], [6.62, 7.55, 9.38], [7.96, 8.63, 1.28], [4.46, 1.2, 4.16], [0.85, 3.38, 5.66], [1.03, 0.9, 0.77], [9.05, 4.16, 6.22], [4.43, 2.36, 9.6], [6.75, 10.02, 7.27], [1.81, 9.47, 6.18], [4.18, 3.5, 1.53], [9.66, 3.28, 0.17], [5.99, 7.77, 6.63], [4.3, 9.14, 4.34], [6.77, 3.32, 1.91], [0.5, 6.24, 5.16], [5.35, 8.23, 1.9], [8.83, 2.01, 7.93], [6.17, 2.16, 7.07], [10.68, 3.71, 8.11], [7.01, 2.94, 9.86], [0.01, 8.76, 3.71], [8.88, 9.01, 9.4], [6.98, 0.66, 4.84], [4.24, 10.05, 7.06], [4.28, 5.96, 1.82], [4.14, 8.04, 10.17], [9.06, 0.93, 10.35]]}}, "density": {"method": "The volume that VASP's r²SCAN+rVV10 gave after the learned potential's quench.", "known_error": "It was 4% from the measured density (root mean square) in 45 oxide glasses and dense films.", "g_per_cm3": 9.61}, "thermal_conductivity": {"method": "Calculated by the harmonic theory of Allen and Feldman, in r²SCAN+rVV10 without spin, by our plane-wave PAW DFT code. That relaxed the cell's atoms again at its volume, to 0.003 eV/Å, and found its force constants by perturbation theory, at 500 eV and Γ. They were interpolated to 4×4×4 wavevectors, with the long-ranged forces of the Born charges. A mode's diffusivity sums its couplings to the others by the heat flux, and we gave that sum's delta function a Gaussian's standard deviation of 1.2 meV, which is four spacings of the lower half of the modes. The modes have Bose–Einstein statistics, and the structure is frozen at every temperature. Anharmonicity, the long free paths of sound waves, any electrons' heat and a film's interfaces are left out.", "known_error": "It usually reads low, and it failed its check on films. For about 55 bulk oxide glasses at room temperature, it gave a median 0.8 of the measured value, and 0.65 to 1.1 for eight in ten. About a quarter of those were measured as diffusivities, which we multiplied by our own heat capacities. For 19 oxide and nitride films the median was 0.8 too, but that range was 0.5 to 1.6, and it predicted the changes between one laboratory's films no better than assuming none. In–Zn and In–Ga–Zn oxides read 0.45 to 0.75, and no oxide of Hf or Zr could be checked. Other temperatures are nearly unchecked, and the cold values can be much lower still, as Si₃N₄'s was at 100 K.", "at_300_k_w_per_m_k": 0.837, "along_x_y_and_z_at_300_k_w_per_m_k": [0.837, 0.827, 0.848], "by_temperature_w_per_m_k": {"100 K": 0.4, "150 K": 0.554, "200 K": 0.677, "250 K": 0.77, "300 K": 0.837, "400 K": 0.924, "500 K": 0.973, "600 K": 1.0}}, "dielectric_response": {"method": "Perturbation theory in r²SCAN+rVV10 by our DFT code, on a shifted 2×2×2 mesh, with the ions' part from the harmonic modes at Γ. One soft mode can dominate that part in a cell.", "known_error": "These weren't themselves checked against measurements. In 356 oxide cells both constants were a median 2% above those of a method in VASP, whose static constant erred by about 25% against measured oxides. That one was 1.6 to 1.8 times too high for five of nine films with much La or Zr, and only 0.4 to 0.6 of the four highest measured constants, those of Nb₂O₅, SrTa₂O₆, LaLuO₃ and a bismuth borate.", "electronic_dielectric_constant": 5.73, "static_dielectric_constant": 25.8, "mean_born_charges_e": {"Al": 3.09, "Hf": 4.84, "N": -3.29, "O": -2.61}}, "notes_on_the_results": {"remarks": ["1 of the 6 melts showed Bragg peaks at first, and ended amorphous only when cooled again, faster."]}, "run_times": ["r²SCAN+rVV10 relaxation, perturbation theory with a field and Allen–Feldman sums in our DFT code (99 atoms): 891 s on 16 vCPUs (AMD EPYC)."]}